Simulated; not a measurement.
{"formula": "Pt2AuAl", "space_group": "P4/mmm", "property": "plasma frequency and Fermi velocity", "method": {"name": "r²SCAN", "program": "The DFT code and BoltzTraP2 26.3.1", "known_error": "In our tests on 28 metals, its plasma frequencies missed the measured ones by 13% in the median and were mostly too high, most of all in the magnets Fe and FeSn, at 1.7 and 2.6 times the measured."}, "notes": ["BoltzTraP2 interpolated the bands from 308 irreducible k-points. The sums over the Fermi surface are at 300 K, without spin–orbit coupling. The plasma frequency is Drude's, unscreened. All electrons are taken to have one mean free path λ, which isn't calculated. Correlations that make electrons heavier are left out."], "values": {"plasma_frequency_eV": 2.53, "rms_fermi_velocity_1e5_m_per_s": 5.44, "resistivity_times_mean_free_path_1e-16_ohm_m2": 43.3, "lowest_plasma_frequency_eV": 2.33, "highest_plasma_frequency_eV": 2.63, "resistivity_times_mean_free_path_along_best_axis_1e-16_ohm_m2": 38.7, "resistivity_times_mean_free_path_along_worst_axis_1e-16_ohm_m2": 56.8}, "structure": {"cell": {"a": 3.997, "c": 3.825}, "sites": [["Pt", "2e", 0, 0.5, 0.5], ["Au", "1a", 0, 0, 0], ["Al", "1c", 0.5, 0.5, 0]], "relaxed_in": "r²SCAN", "starting_structure": "a calculated one from the Alexandria database"}, "ground_state": {"method": "r²SCAN", "program": "dft", "energy_above_hull_meV_per_atom": 101, "magnetic_order": "none"}, "notes_on_the_results": {"notes": ["The plasma frequency is 2.63 eV in the ab plane and 2.33 along c, with a root mean square of 2.53. On their own k-mesh, these sums have 0.13 states per eV and atom at the Fermi level.", "The resistivity times λ is 38.7 × 10⁻¹⁶ Ω m² in the ab plane and 56.8 along c, with a harmonic mean of 43.3.", "The remaining notes are on the crystal's structure and ground state.", "Spin–orbit coupling takes the ground state's density of states at the Fermi level from 0.13 to 0.16 per eV per atom."]}, "run_times": {"this_property": ["r²SCAN single point with band energies, 3 runs (4 atoms, 686 k-points): from 11 s (bands at 125 k-points) to 24 s (bands at 320 k-points) on 4 vCPUs (Intel Xeon), summing to 48 s.", "BoltzTraP2, band interpolation and Boltzmann transport, 2 runs (4 atoms, 6 bands): 5 s (125 irreducible k-points) and 6 s (308 irreducible k-points) on 4 vCPUs (AMD EPYC).", "Together these used 3.9 vCPU-minutes."]}}